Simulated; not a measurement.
{"formula": "Cs2ScTe3", "space_group": "Cmcm", "property": "orbital make-up of the electronic states", "method": {"name": "r²SCAN+rVV10, with Löwdin's projections of the states", "program": "our DFT code", "known_error": "In our tests on 61 crystals, our DFT code and VASP agreed within 0.05 eV on a centre and 1 point on a share nine times in ten, but another choice of orbitals often changes a share by 10 to 60% of itself, and typically moves a centre by 0.1 eV, or by 0.3 for an early metal's d and 0.7 for a metal's p."}, "notes": ["Our DFT code projects the states on free atoms' orbitals, made orthogonal by Löwdin's method, and our own script averages over energy, so counts and shares are approximate.", "A shell's centre is the mean energy of the middle 80% of its filled states, over all its element's atoms, and its marks are the means around their 10% and 90% points. Its count includes its share of the bonds, so a formally empty shell has one too.", "Energies are from the Fermi level, and states are counted down to −17 eV. A shell may have gaps between its marks, so its centre is a mean and needn't be a level. Weight in a distant band can pull a mark far out, and the centre too.", "Densities of states are of both spins, and are converged to about 5%, except beside narrow peaks and in dips. Those at the Fermi level are averaged over about 0.1 eV, so beside a steep edge they take in its tail.", "The empty d shell of Cs isn't projected on, though those of Ca, Sr and Ba are. So the other atoms' figures take in part of that weight, and can read up to about a fifth higher than they would beside one of those three.", "The rest of the states lies in shells that aren't named, such as most elements' outer s, or in no orbital, as between the atoms. Most metals' empty p shells aren't projected on, so their neighbours' counts and shares take in part of that weight.", "The d shell of Sc is wide enough to take in part of the neighbours' states, so its weight in the filled states and at the Fermi level can be too high.", "These states are calculated without spin–orbit coupling, which would split Cs 5p and Te 5p."], "structure": {"cell": {"a": 14.375, "b": 10.712, "c": 6.677}, "sites": [["Cs", "8g", 0.1445, 0.1625, 0.25], ["Sc", "4c", 0, 0.5996, 0.25], ["Te", "4c", 0, 0.8515, 0.25], ["Te", "8e", 0.3539, 0, 0]], "relaxed_in": "r²SCAN+rVV10", "starting_structure": "a calculated one from the Open Quantum Materials Database"}, "values": {"filled_shells": {"Cs 5p": {"electrons_per_atom": 6.0, "centre_eV": -9.02, "lower_mark_eV": -9.4, "upper_mark_eV": -8.9}, "Sc 3d": {"electrons_per_atom": 1.7, "centre_eV": -2.09, "lower_mark_eV": null, "upper_mark_eV": -1.1}, "Te 5s": {"electrons_per_atom": 1.8, "centre_eV": -10.7, "lower_mark_eV": -11.8, "upper_mark_eV": -9.0}, "Te 5p": {"electrons_per_atom": 4.8, "centre_eV": -2.08, "lower_mark_eV": -3.8, "upper_mark_eV": -1.0}}, "states_at_the_fermi_level_per_eV_per_atom": 0.092, "mean_states_per_eV_per_atom_in_ranges_from_the_fermi_level": {"−1.5 to 0 eV": 0.53, "−0.3 to 0 eV": 0.094, "0 to 0.3 eV": 0.094, "0 to 1.5 eV": 0.16}, "shares_at_the_fermi_level_percent": {"Te 5p": 72, "Sc 3d": 22, "Te 5s": 2, "the rest": 4}, "states_at_the_fermi_level_per_eV_per_atom_of_its_element": {"Sc 3d": 0.12, "Te 5s": 0.004, "Te 5p": 0.13}}, "ground_state": {"method": "r²SCAN+rVV10", "program": "our DFT code", "energy_above_hull_meV_per_atom": 44, "magnetic_order": "none"}, "notes_on_the_results": {"notes": ["Part of Sc 3d lies far down, among the s bands, which pull its lower mark down to −6.7 eV, so that isn't given as a value.", "Within 1.5 eV of the Fermi level the density of states, per eV and atom and averaged over about 0.1 eV, is highest (1.44) at −1.10 eV. It stays above half of that from −1.48 to −0.93 eV. Within 1.5 eV of the Fermi level it is lowest (0.052) at +1.20 eV."]}, "run_times": {"this_property": ["Our DFT code, r²SCAN+rVV10 single point with density of states (12 atoms, 96 k-points, 640-point k-mesh for the density of states): 80 s on 16 vCPUs (Intel Xeon)."]}}